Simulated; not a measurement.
{"formula": "Y2Bi", "space_group": "I4/mmm", "property": "plasma frequency and Fermi velocity", "method": {"name": "r²SCAN+rVV10", "program": "The DFT code and BoltzTraP2 26.3.1", "known_error": "In our tests on 28 metals, its plasma frequencies missed the measured ones by 13% in the median and were mostly too high, most of all in the magnets Fe and FeSn, at 1.7 and 2.6 times the measured."}, "notes": ["BoltzTraP2 interpolated the bands from 264 irreducible k-points. The sums over the Fermi surface are at 300 K, without spin–orbit coupling. The plasma frequency is Drude's, unscreened. All electrons are taken to have one mean free path λ, which isn't calculated. Correlations that make electrons heavier are left out.", "These are the figures of the magnetic order that is given, and can change much with that order.", "The remaining notes are on the crystal's structure and ground state.", "r²SCAN+rVV10 can give a metal moments that are too large, or that the real one lacks, and can choose the wrong order."], "caution": "The crystal's structure or ground state is in some doubt; see the notes after the results.", "values": {"plasma_frequency_eV": 2.84, "rms_fermi_velocity_1e5_m_per_s": 3.38, "resistivity_times_mean_free_path_1e-16_ohm_m2": 22.5, "lowest_plasma_frequency_eV": 2.11, "highest_plasma_frequency_eV": 3.14, "resistivity_times_mean_free_path_along_best_axis_1e-16_ohm_m2": 19.2, "resistivity_times_mean_free_path_along_worst_axis_1e-16_ohm_m2": 34.2, "spin_polarisation_of_current_percent": 32}, "structure": {"cell": {"a": 4.519, "c": 17.237}, "sites": [["Y", "4c", 0, 0.5, 0], ["Y", "4e", 0, 0, 0.1778], ["Bi", "4e", 0, 0, 0.3617]], "relaxed_in": "r²SCAN+rVV10", "starting_structure": "a calculated one, made by putting other elements into a structure from the Materials Project or the Crystallography Open Database and relaxing it with the learned potential PET-OMat"}, "ground_state": {"method": "r²SCAN+rVV10", "program": "dft", "energy_above_hull_meV_per_atom": 28, "magnetic_order": "ferromagnetic"}, "notes_on_the_results": {"notes": ["The plasma frequency is 3.14 eV in the ab plane and 2.11 along c, with a root mean square of 2.84.", "The resistivity times λ is 19.2 × 10⁻¹⁶ Ω m² in the ab plane and 34.2 along c, with a harmonic mean of 22.5.", "The mean plasma frequency is 2.30 eV for the majority spin and 1.65 eV for the minority spin, which add in squares. In these sums the two spins have 0.36 and 0.43 states per eV and atom, with root-mean-square velocities of 4.05 and 2.68 × 10⁵ m/s. With one relaxation time, the current's spin polarisation is 32%, in favour of the majority spin.", "The remaining notes are on the crystal's structure and ground state.", "Another structure of this formula, one from OQMD in space group P4/nmm, lies 27 meV per atom below the crystal."]}, "run_times": {"this_property": ["r²SCAN+rVV10 single point with band energies, 5 runs (6 atoms, 512 k-points, spin-polarised): from 10 s (bands at 48 k-points) to 27 s (bands at 320 k-points) on 16 vCPUs, summing to 97 s.", "BoltzTraP2, band interpolation and Boltzmann transport, 3 runs (6 atoms): from 4 s (9 bands, 48 irreducible k-points) to 5 s (10 bands, 264 irreducible k-points) on 4 vCPUs (Intel Xeon), summing to 13 s.", "Together these used 27 vCPU-minutes."]}}